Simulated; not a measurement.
{"title": "A matched pair for the selective deposition of Ru: Ru(tmm)(CO)₃, with no inhibitor, on Ru(0001) and on crystalline HfO₂", "precursor": "Ru(tmm)(CO)₃ [tricarbonyl(trimethylenemethane)ruthenium]", "co-reactant": "H₂ [hydrogen]", "series": ["Selective deposition: each precursor, with no inhibitor, on two surfaces. The first is bare Ru(0001), and the second is hydroxylated monoclinic HfO₂(-111), with 2.3 terminal OH and 2.3 bridging OH per nm²", "Selective deposition: Ru(tmm)(CO)₃ [tricarbonyl(trimethylenemethane)ruthenium], with no inhibitor, on two surfaces. The first is bare Ru(0001), and the second is each member in turn"], "method": "Plane-wave PAW DFT, on periodic slabs. Learned potentials quenched any glass and proposed the poses and paths, and r²SCAN+rVV10 refined the lowest, so it gives the structures, bond lengths and charges. The other functionals' energies are single points on those structures, with hybrids only where the slab has a gap. A lower pose or path may exist, and only a few sorts of first reaction were searched.", "known_errors": "Such calculations failed our test of whether they predict a measured selectivity. A kinetic rule, which we fixed beforehand, turned their energies into a call of growth on one surface, on the other, or with no selectivity. It was right for 22 of 50 published cases (44%), where always saying “no selectivity” is right for 25. Of the 25 selective cases it got 6 and had 3 backwards, and it called 9 of the other 25 selective. Where all the functionals agreed it was right for 19 of 38. On 24 further cases it got 11, as does that same guess. This tests the slabs, the energies and that rule together, and says nothing of any one energy's accuracy. The simpler comparisons of rates that are given here weren't tested themselves, and neither they nor the methods' agreement should be read as a forecast of whether or where a film grows. Each surface is one small, ideal patch, which is taken to stay as it is. A rate is that of the most reactive site that was found, however scarce, so a face with few such sites can seem as reactive as one with many. Steps, grain boundaries, dirt, later reactions, the precursor's decomposition in the gas and the growth of nuclei are left out, so a ratio of first steps' rates isn't a film's selectivity. This method's transition states missed our check against measurements: r²SCAN+rVV10 put 18 of 19, mostly of small molecules on silicon and metals, lower against the gas than experiments do, and was off by 0.38 eV on average (76% of their mean size, or 3.7 decades in a rate at 250 °C), and rev-vdW-DF2 by 0.30 eV (59%). A second check judged r²SCAN+rVV10's mean errors by pass marks that we fixed beforehand. Its measurements are mostly of small molecules, and its desorptions mostly of weakly bound ones, near 200 K. The 55 free-energy barriers to desorption from metals were 22% off, mostly too high, which passes, but is no better than guessing one value for all (rev-vdW-DF2 was 30% off, mostly too low, and misses). Without Au and Ag r²SCAN+rVV10's error is 32%, which would miss. The 31 on bare oxides and graphite were 18% off, which passes (rev-vdW-DF2 was 29% off, and misses). The 20 prefactors of desorption were 1.5 decades off, mostly too high, which only just passes, but is no better than guessing one value for all. The 16 free-energy barriers to a first reaction on metals were 26% off, mostly too low, which misses (rev-vdW-DF2 was 26% off, mostly too low, and misses). The 14 free-energy barriers to a layer's decomposition on metals were 51% off, mostly too high, which misses, and is no better than guessing one value for all (rev-vdW-DF2 was 50% off, and misses). The worst was four times too high, in a perfect layer that left its fragments no free site, and 3 more layers gave no value. The 10 chances that a precursor reacts at a collision were 4.2 decades off, too high in 8, which misses, and is no better than guessing one value for all (rev-vdW-DF2 was 4.0 decades off, too high in 8, and misses). About half of those references are our estimates from the dose that saturates a face, whereas the calculation is for its best site. The 12 chances that H₂ or CH₄ reacts at a collision with a metal were 1.6 decades off, too high in 12, which passes (rev-vdW-DF2 was 1.0 decades off, too high in 10, and passes). The 43 full layers' densities were 27% off, which misses. On metals the outcome was right for 42 of 43 molecules that react on heating, and 18 of 27 that leave whole, which misses. Another 5 of its slowest cases hadn't ended. No rate was checked for a precursor of Mo, Ru or Hf, on a native oxide, or for any precursor on a layer.", "definitions": "Energies are electronic ones, in eV, with no zero-point term. A binding energy, a top and a reaction energy count from the surface and the molecule apart, and are negative where they lie lower. A reaction's top is its highest saddle, or what stands in for one, and its products may lie higher still. Its barrier is that top above the whole molecule's bound state, as it's given. No barrier was searched between that state and the gas or a path's start, so the desorption barrier is taken as the binding's size. A reaction's values are those of the site where its path was followed, and its product may lie lower at another. A table of the fastest reaction's rates takes each method's own fastest at each temperature. A star marks what is bound to the surface, and ·H a molecule or ligand that has taken up a hydrogen.", "rates": {"about": "Rates are by transition-state theory, from each named method's energies on r²SCAN+rVV10's structures, with a value for each temperature. The spread is the range of the methods' logarithms. rev-vdW-DF2 and optB88-vdW are close kin, so their agreement shows little. Gases are ideal, with their translation, rigid rotation, symmetry number and spin. Calculated vibrations are r²SCAN+rVV10's harmonic ones, of the whole molecule and of the surface's light atoms that it engages. A small imaginary one counts as real, and any under 50 cm⁻¹ is raised to that. Estimated vibrations come from a rule of ours, which turns a gas's rigid motions into soft vibrations and is fitted to calculated ones, so their prefactors are only typical ones. On 919 calculated states, most of them outside that fit, it misses the free energy's thermal part by 12% on average (about 13-fold in a rate at 280 °C), and by far more with bulky ligands, so it's shifted to match a like calculated state where there is one. Every site is taken to cover 0.2 nm², to match the calculated one, to ignore its neighbours and to trap each molecule that strikes it while it's empty. Desorption follows from that by detailed balance. “At once” marks a constant over kT/h, about 10¹³ s⁻¹, where this theory fails and no spread is given. A reaction's rate is how fast an unreacted site is converted for good, if that were its only reaction. A product can fall back until its by-product leaves, or until a further step uses it up, which is assumed to take a second. Only the time that a site spends unreacted is counted, so a rate can exceed that step's. An H atom that splits off an arriving molecule on a metal is assumed not to return. The rate includes the wait for a molecule, so it can't exceed the collisions, and methods that all reach that limit may still differ on the barrier. Tunnelling, other conformers and a weakly bound molecule's free gliding are left out, so the spread isn't the whole error. These are single steps on an ideal face, and not rates of growth.", "celsius": [150, 250, 350], "pressures_Pa": {"precursor": 10, "co-reactant": 100}}, "surfaces": {"Ru(0001)": {"is": "bare Ru(0001)", "work_function_eV": {"r²SCAN+rVV10": 5.15}}, "crystalline HfO₂": {"is": "hydroxylated monoclinic HfO₂(-111), with 2.3 terminal OH and 2.3 bridging OH per nm²", "note": "A terminal OH can lean over to bridge two Hf at almost no change of energy, so an adsorbate can move it. On the like face of ZrO₂ every OH is bridging.", "slab's_band_edges_from_the_vacuum_eV": {"r²SCAN+rVV10": {"highest_filled": -7.01, "lowest_empty": -2.15}, "HSE06-D3(BJ)": {"highest_filled": -7.74, "lowest_empty": -1.76}}}}, "precursor_on_the_clean_surfaces": {"Ru(0001)": {"cell": "1.01 nm², 64 atoms before the gas, 3×3 k-points and 540 eV", "doubts": ["Some of these results are doubtful; see the notes after them."], "whole_molecule": {"held_by": "10 bonds between its C and the face's Ru, 3 bonds between its Ru and the face's Ru and 1 bond between its O and the face's Ru", "shortest_distances_Å": {"its C to the face's Ru": 2.0, "its Ru to the face's Ru": 2.66, "its O to the face's Ru": 2.19}, "its_most_stretched_bond": "Ru–C, by 61%", "bader_charge_of_the_bound_molecule_e": -1.39, "binding_energy_eV": {"r²SCAN+rVV10": -4.17, "rev-vdW-DF2": -3.54, "optB88-vdW": -3.2, "spread": "0.97 eV (23%)"}, "vibrations": "calculated", "desorption": {"log10_prefactor_per_second_at_250_C": 18.9, "log10_rate_constant_per_second": {"r²SCAN+rVV10": [-32.3, -22.5, -15.8], "rev-vdW-DF2": [-24.7, -16.3, -10.7], "optB88-vdW": [-20.7, -13.1, -8.0], "spread": [11.6, 9.4, 7.8]}}}, "fastest_reaction_by_r²SCAN+rVV10_at_250_C": {"equation": "Ru(tmm)(CO)₃ → C₇H₅O₃Ru* + H*, by C–H scission", "doubts": ["Its top is the highest structure on the lowest way through all that DFT's search calculated, and may be no true saddle.", "Some of these results are doubtful; see the notes after them."], "sort": "scission of one of its C–H bonds", "lengths_at_its_top_Å": {"C–H, parting": 1.57}, "bader_charge_of_the_gas's_atoms_at_its_end_e": -1.74, "barrier_eV": {"r²SCAN+rVV10": 0.26, "rev-vdW-DF2": 0.26, "optB88-vdW": 0.31, "spread": "0.05 eV (19%)"}, "top_eV": {"r²SCAN+rVV10": -3.91, "rev-vdW-DF2": -3.27, "optB88-vdW": -2.89, "spread": "1.02 eV (26%)"}, "vibrations": "calculated", "log10_prefactor_per_second_at_250_C": 13.1, "notes_on_the_results": {"doubts": ["An approximate top stands in for its transition state, so its rate is rough."]}}, "other_reactions": [{"equation": "Ru(tmm)(CO)₃ → Ru(tmm)(CO)₂* + CO*", "doubts": ["Some of these results are doubtful; see the notes after them."], "r²SCAN+rVV10": {"top_eV": -3.94}, "notes_on_the_results": {"doubts": ["At 250 °C its product mostly falls back.", "Its top has no imaginary vibration among the atoms that were moved, so it's very flat, or needs more of the face to move.", "Its reaction energy is that of a lower form of the product, to which no way was calculated."]}}], "notes_on_the_results": {"doubts": ["The bound molecule has a bond far longer than in the gas (Ru–C, by 61%), so it's only loosely called whole. Its binding, and the barriers that count from it, are those of a molecule that has already opened or partly come apart."]}}, "crystalline HfO₂": {"cell": "1.31 nm², 126 atoms before the gas, 1×1 k-points and 540 eV", "whole_molecule": {"held_by": "2 bonds between its O and the face's Hf", "shortest_distances_Å": {"its O to the face's Hf": 2.55}, "bader_charge_of_the_bound_molecule_e": -0.01, "binding_energy_eV": {"r²SCAN+rVV10": -0.96, "rev-vdW-DF2": -0.66, "optB88-vdW": -0.9, "HSE06-D3(BJ)": -0.93, "ωB97M-V": -0.95, "spread": "0.30 eV (31%)"}, "vibrations": "calculated", "desorption": {"log10_prefactor_per_second_at_250_C": 17.8, "log10_rate_constant_per_second": {"r²SCAN+rVV10": [7.7, 9.6, 10.9], "rev-vdW-DF2": [11.2, 12.5, "at once"], "optB88-vdW": [8.4, 10.2, 11.4], "HSE06-D3(BJ)": [8.0, 9.9, 11.2], "ωB97M-V": [7.8, 9.7, 11.0], "spread": [3.5, 2.9, null]}}}, "fastest_reaction_by_r²SCAN+rVV10_at_250_C": {"equation": "Ru(tmm)(CO)₃ → RuC₇H₆O₃*, with new covalent bonds, and then H₂O leaves to the gas, having formed from the face's own OH groups", "doubts": ["Some of these results are doubtful; see the notes after them."], "sort": "a reaction in which the face's O–H bond parts", "lengths_at_its_top_Å": {"O–H, parting": 1.48, "C–O, forming": 1.97}, "barrier_eV": {"r²SCAN+rVV10": 0.66, "rev-vdW-DF2": 0.67, "optB88-vdW": 0.68, "HSE06-D3(BJ)": 0.76, "ωB97M-V": 0.85, "spread": "0.19 eV (29%)"}, "top_eV": {"r²SCAN+rVV10": -0.29, "rev-vdW-DF2": 0.0, "optB88-vdW": -0.22, "HSE06-D3(BJ)": -0.17, "ωB97M-V": -0.09, "spread": "0.29 eV (100%)"}, "reaction_energy_with_the_by_product_in_the_gas_eV": {"r²SCAN+rVV10": 0.04, "rev-vdW-DF2": 0.31, "optB88-vdW": 0.19, "HSE06-D3(BJ)": 0.03, "ωB97M-V": 0.24, "spread": "0.28 eV"}, "desorption_barrier_of_the_by_product_eV": {"r²SCAN+rVV10": 1.11, "rev-vdW-DF2": 0.94, "optB88-vdW": 1.0, "HSE06-D3(BJ)": 1.02, "ωB97M-V": 1.12, "spread": "0.18 eV (16%)"}, "vibrations": "calculated", "log10_prefactor_per_second_at_250_C": 11.7, "notes_on_the_results": {"doubts": ["Its by-product was taken away and the rest relaxed. A short scan of any bond that held it met nothing harder than the reaction itself, but no saddle was searched for, so the rate is an upper limit."]}}, "other_reactions": [{"equation": "O–H* + Ru(tmm)(CO)₃ → O–Ru(CO)₃(tmm·H)*", "doubts": ["Some of these results are doubtful; see the notes after them."], "r²SCAN+rVV10": {"top_eV": 0.35}, "notes_on_the_results": {"doubts": ["At 250 °C its product mostly falls back.", "Bonds changed as its surface was relaxed, so that may differ from its description.", "A neighbouring proton served, and at the path's end its group hasn't got the reacting group's own in return.", "A path with a saddle 0.30 eV lower was passed over, for its poorer product or its other stages."]}}, {"equation": "Ru(tmm)(CO)₃ → Ru(tmm)(CO)₂* + CO", "r²SCAN+rVV10": {"top_eV": 0.54, "reaction_energy_with_the_by_product_in_the_gas_eV": 0.45}}]}}, "co_reactant_on_the_clean_surface": {"Ru(0001)": {"cell": "1.01 nm², 64 atoms before the gas, 3×3 k-points and 510 eV", "doubts": ["Some of these results are doubtful; see the notes after them."], "whole_molecule": {"held_by": "2 bonds between its H and the face's Ru", "shortest_distances_Å": {"its H to the face's Ru": 1.7}, "its_most_stretched_bond": "H–H, by 28%", "bader_charge_of_the_bound_molecule_e": -0.07, "binding_energy_eV": {"r²SCAN+rVV10": -0.68, "rev-vdW-DF2": -0.51, "optB88-vdW": -0.43, "spread": "0.25 eV (37%)"}, "vibrations": "calculated", "desorption": {"log10_prefactor_per_second_at_250_C": 14.7, "log10_rate_constant_per_second": {"r²SCAN+rVV10": [7.1, 8.5, 9.5], "rev-vdW-DF2": [9.1, 10.2, 10.9], "optB88-vdW": [10.1, 11.0, 11.6], "spread": [3.0, 2.5, 2.1]}}}, "fastest_reaction_by_r²SCAN+rVV10_at_250_C": {"equation": "H₂ → H* + H*", "doubts": ["Some of these results are doubtful; see the notes after them."], "sort": "scission of its H–H bond", "lengths_at_its_top_Å": {"H–H, parting": 1.17}, "bader_charge_of_the_gas's_atoms_at_its_end_e": -0.56, "barrier_eV": {"r²SCAN+rVV10": 0.02, "rev-vdW-DF2": 0.03, "optB88-vdW": 0.04, "spread": "0.02 eV"}, "top_eV": {"r²SCAN+rVV10": -0.66, "rev-vdW-DF2": -0.48, "optB88-vdW": -0.38, "spread": "0.28 eV (42%)"}, "reaction_energy_eV": {"r²SCAN+rVV10": -1.38, "rev-vdW-DF2": -1.17, "optB88-vdW": -1.04, "spread": "0.34 eV (25%)"}, "vibrations": "calculated", "notes_on_the_results": {"doubts": ["By r²SCAN+rVV10 at 250 °C its H could return within a second, so its rate holds only if that H is carried off."]}}, "log10_rate_of_the_fastest_reaction_per_site_per_second": {"r²SCAN+rVV10": [6.3, 6.2, 6.2], "rev-vdW-DF2": [6.3, 6.2, 6.2], "optB88-vdW": [6.3, 6.2, 6.2], "spread": [0.0, 0.0, 0.0]}, "notes_on_the_results": {"doubts": ["The bound molecule has a bond far longer than in the gas (H–H, by 28%), so it's only loosely called whole."]}}}, "comparison": {"about": "These are calculated steps on ideal slabs, and no forecast of whether or where a film grows, even where the methods agree. A rule that we built on such steps called 22 of 50 published cases of selective deposition rightly (44%), where always saying “no selectivity” gets 25. What follows comes from the same states as the rates above. The precursor's uptake is how often an empty site gains it for at least a second. Where the bound molecule stays that long, every collision is assumed to count, less any that a calculated saddle before that state turns back. Otherwise it's the collisions times the chance of its likeliest reaction that leaves its central atom there. It has a range where a product can fall back or carry that atom off, or where the whole molecule, if it ignored its neighbours, would fill most sites but leaves within a second, as the further step that uses that state up takes a second or no time. Where r²SCAN+rVV10 has a by-product leave within that second, its calculated exit is the further step, and gives no range.", "log10_of_the_precursor's_uptake_on_Ru(0001)_over_that_on_crystalline HfO₂": {"r²SCAN+rVV10": [4.0, 4.2, 4.4], "rev-vdW-DF2": [7.4, 7.0, 6.8], "optB88-vdW": [5.6, 5.3, 5.2], "spread": [3.4, 2.8, 2.4]}, "at_250_C": "By r²SCAN+rVV10, on Ru(0001) the precursor binds by 4.2 eV and stays, and is assumed to be taken up at every collision, which is an upper limit, as any barrier on its way in is left out. On Ru(0001) its bound state already has a bond far longer than in the gas, and so is partly reacted. On crystalline HfO₂ the precursor is taken up by reacting (Ru(tmm)(CO)₃ → RuC₇H₆O₃*, with new covalent bonds, and then H₂O leaves to the gas, having formed from the face's own OH groups), at about 10^0 s⁻¹. On crystalline HfO₂ part of that reaction's way has no calculated top, so the rate may be too high. Its calculated uptake is at least tenfold faster on Ru(0001) by all 3 methods."}}